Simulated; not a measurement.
{"formula": "TlBaVO4", "space_group": "Pnma", "property": "elastic stiffness", "method": {"name": "r²SCAN, from the stresses under strains of about 1% with the atoms relaxed, at 0 K", "program": "dft", "known_error": "In our tests of r²SCAN on semiconductors and insulators without moments, the bulk modulus was typically 6% from the measured one (167 crystals), and the shear modulus 4%, mostly too high (57)."}, "notes": ["The constants are the independent ones, in Voigt's notation, with x along a and y in the plane of a and b.", "The first three moduli are a polycrystal's, as Hill's means of Reuss's and Voigt's bounds, and they give the sound speeds and the Debye temperature. The hydrostatic bulk modulus is a single crystal's, in the limit of zero pressure. The minimum conductivity is Cahill's estimate of what vibrations alone would carry in the same solid fully disordered, at high temperature, and isn't the crystal's.", "An elastically stable crystal can still have unstable vibrations.", "The values leave out spin–orbit coupling.", "The remaining notes are on the crystal's structure and ground state.", "In our tests on thirteen oxides of pentavalent V, the gap in r²SCAN was from 13% narrower than the measured one to 30% wider, and more often wider.", "With spin–orbit coupling a gap in r²SCAN is usually too narrow, so it needn't be nearer the real one than the gap without."], "caution": "Some of these results are doubtful; see the notes after them.", "structure": {"cell": {"a": 7.926, "b": 5.897, "c": 10.452}, "sites": [["Tl", "4c", 0.171, 0.25, 0.0723], ["Ba", "4c", 0.496, 0.25, 0.7961], ["V", "4c", 0.2201, 0.25, 0.4201], ["O", "4c", 0.0049, 0.25, 0.4269], ["O", "4c", 0.2928, 0.25, 0.5751], ["O", "8d", 0.2143, 0.5073, 0.8448]], "relaxed_in": "r²SCAN", "starting_structure": "a measured one from the Crystallography Open Database"}, "values": {"bulk_modulus_GPa": 53.3, "shear_modulus_GPa": 18.1, "young_modulus_GPa": 48.7, "poisson_ratio": 0.35, "elastically_stable": true, "elastic_constants_GPa": {"C11": 89.9, "C12": 34.9, "C13": 35.8, "C22": 84.9, "C23": 38.1, "C33": 87.7, "C44": 5.0, "C55": 31.0, "C66": 23.3}, "density_g_per_cm3": 6.21, "hydrostatic_bulk_modulus_GPa": 53.3, "bulk_modulus_bounds_GPa": [53.3, 53.3], "shear_modulus_bounds_GPa": [14.1, 22.1], "universal_anisotropy_index": 2.9, "bulk_over_shear_modulus": 2.95, "young_moduli_along_x_y_z_GPa": [69.8, 63.4, 65.2], "linear_compressibilities_along_x_y_z_per_TPa": [6.18, 6.52, 6.04], "longitudinal_sound_speed_km_per_s": 3.53, "transverse_sound_speed_km_per_s": 1.71, "mean_sound_speed_km_per_s": 1.92, "debye_temperature_K": 220, "minimum_lattice_thermal_conductivity_W_per_m_K": 0.57}, "ground_state": {"method": "r²SCAN", "program": "dft", "energy_above_hull_meV_per_atom": 0, "magnetic_order": "none"}, "notes_on_the_results": {"notes": ["The crystal is so anisotropic that its polycrystal's shear modulus, and what follows from that, is only a rough guide."]}, "run_times": {"this_property": ["r²SCAN relaxation in a fixed cell for the elastic constants, 6 runs (28 atoms, 54 k-points): from 71 s (5 steps) to 2.8 min (6 steps) on 4 vCPUs, summing to 11 min.", "r²SCAN relaxation in a fixed cell for the elastic constants (28 atoms, 54 k-points, 4 steps): 4 s on one H100 GPU.", "Together these used 46 vCPU-minutes and 4 s of an H100."]}}